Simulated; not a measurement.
{"formula": "Sc4Ru2PdCu", "space_group": "R-3m", "property": "Mössbauer parameters", "of": {"nucleus": "99Ru"}, "method": {"name": "r²SCAN", "program": "dft", "known_error": "In our tests its isomer shifts missed 11 measured ones by 0.06 mm/s on average, of a range of 1.9."}, "notes": ["The parameters are for atoms at rest. Velocities are for the γ ray of 89.4 keV. The coupling is eQVzz, for the excited level's tabulated quadrupole moment Q of +231 mb (Stone, IAEA, INDC(NDS)-0833, 2021).", "The isomer shift is against Ru metal, from the density at the nucleus by a straight line that is fitted to the measured shifts of 11 sites. Four of those are complex ions, which we calculated in salts of our own choice. We haven't compared this nucleus's calculated couplings with measured ones."], "structure": {"cell": {"a": 4.552, "c": 22.339}, "sites": [["Sc", "6c", 0, 0, 0.1258], ["Sc", "6c", 0, 0, 0.3759], ["Ru", "6c", 0, 0, 0.2495], ["Pd", "3a", 0, 0, 0], ["Cu", "3b", 0, 0, 0.5]], "relaxed_in": "r²SCAN", "starting_structure": "a calculated one from the Alexandria database"}, "values": {"sites": {"Ru": {"isomer_shift_mm_per_s": 0.08, "quadrupole_coupling_mm_per_s": -0.03, "Vzz_1e21_V_per_m2": -0.42, "asymmetry": 0, "Vzz_axis": "along c (towards a neighbouring Sc)"}}}, "ground_state": {"method": "r²SCAN", "program": "dft", "energy_above_hull_meV_per_atom": 27, "magnetic_order": "none"}, "notes_on_the_results": {"notes": ["By Löwdin's projections, Ru's d orbitals hold 7.67 electrons, and dxy + dx²−y² − (dxz + dyz)/2 − dz² is 0.00, with z along the axis of Vzz. These counts move charge from anions to cations, so they compare only between sites with like neighbours, and to about 0.03 electron. A positive imbalance makes Vzz more positive, but uneven p orbitals, which aren't counted, often outweigh it."]}, "run_times": {"this_property": ["r²SCAN single point with electric field gradients (8 atoms, 2,916 k-points): 15 s on 16 vCPUs (AMD EPYC).", "r²SCAN single point with electric field gradients (8 atoms, 1,372 k-points): 28 s on 4 vCPUs (AMD EPYC).", "r²SCAN single point (8 atoms, 864 k-points): 28 s on 4 vCPUs (AMD EPYC).", "Together these used 7.7 vCPU-minutes."]}}